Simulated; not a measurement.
{"formula": "TiPd5Zn4", "space_group": "P4/mmm", "property": "relaxed structure and formation energy", "method": {"name": "r²SCAN", "program": "dft", "known_error": "On alloys and other crystals with few anions or none in our tests, it missed measured formation enthalpies by 0.05 eV per atom and volumes by 1.5% on average. Its competing phases and elements may have used any of our builds. Put on one zero, their energies agreed within 0.13 meV per atom in nine of ten, but about one magnetic run in fifty ended in another state."}, "notes": ["A learned potential took the relaxation's first steps, and DFT finished it. No distortion of lower symmetry was looked for, except any that an order of spins or orbitals brings, so the crystal may be unstable against one.", "The hull is built from a list of measured and predicted phases of these elements, in the same method. Most of those were relaxed by a learned potential and then loosely by DFT, which in a few left the potential's cell as it was.", "In our tests the cohesive energies of 22 transition metals missed by 0.4 eV per atom on average, and a compound carries its elements' errors in proportion.", "The states at the Fermi level are averaged over about 0.1 eV.", "A label such as Pd1 counts that element's sites, in the structure's order.", "The formation energy is relative to ω-Ti (lower in r²SCAN than its usual form), fcc Pd (ferromagnetic in r²SCAN, unlike the real metal; the moments lower that metal by about 10 meV per Pd atom) and hcp Zn.", "Our list of phases has no other structure of this formula, so none was compared.", "r²SCAN can give a metal moments that are too large, or that the real one lacks, and can choose the wrong order."], "caution": "Some of these results are doubtful; see the notes after them.", "structure": {"cell": {"a": 2.88, "c": 17.155}, "sites": [["Ti", "1a", 0, 0, 0], ["Pd", "1d", 0.5, 0.5, 0.5], ["Pd", "2h", 0.5, 0.5, 0.1086], ["Pd", "2h", 0.5, 0.5, 0.3046], ["Zn", "2g", 0, 0, 0.2072], ["Zn", "2g", 0, 0, 0.4024]], "relaxed_in": "r²SCAN", "before_relaxation": {"source": "a calculated one from the Alexandria database", "space_group": "P4/mmm", "cell": {"a": 2.899, "c": 17.5}, "sites": [["Ti", "1a", 0, 0, 0], ["Pd", "1d", 0.5, 0.5, 0.5], ["Pd", "2h", 0.5, 0.5, 0.1063], ["Pd", "2h", 0.5, 0.5, 0.3036], ["Zn", "2g", 0, 0, 0.2055], ["Zn", "2g", 0, 0, 0.402]]}}, "values": {"formation_energy_eV_per_atom": -0.594, "energy_above_hull_meV_per_atom": 17, "cohesive_energy_eV_per_atom": 3.7, "band_gap_eV": 0.0, "states_at_fermi_level_per_eV_per_atom": 0.37, "unenhanced_sommerfeld_coefficient_mJ_per_K2_per_mol_of_atoms": 0.87, "density_g_per_cm3": 9.82, "volume_Å3_per_atom": 14.23, "magnetic_order": "antiferromagnetic", "kind_of_order_is_decided_in_this_method": false, "net_moment_μB_per_formula_unit": 0.0, "dimensions_of_bonding": 3, "is_polar": false, "nearest_neighbours_Å": {"Pd–Zn": 2.63, "Ti–Pd": 2.76}, "neighbours": {"Ti": "8 Pd at 2.76 Å and 4 Ti at 2.88 Å [cuboctahedron]", "Pd1": "8 Zn at 2.64 Å and 4 Pd at 2.88 Å [cuboctahedron]", "Pd2": "4 Zn at 2.65 Å, 4 Ti at 2.76 Å and 4 Pd at 2.88 Å [cuboctahedron]", "Pd3": "8 Zn (4 at 2.63 and 4 at 2.64 Å) and 4 Pd at 2.88 Å [cuboctahedron]", "Zn1": "8 Pd (4 at 2.63 and 4 at 2.65 Å) and 4 Zn at 2.88 Å [cuboctahedron]", "Zn2": "8 Pd at 2.64 Å and 4 Zn at 2.88 Å [cuboctahedron]"}, "shortest_distances_of_other_pairs_Å": {"Ti–Zn": 3.55}, "lowest_mixture_of_other_formulas": [{"formula": "PdZn", "space_group": "P4/mmm", "share_of_atoms": 0.6, "formation_energy_eV_per_atom": -0.596, "structure_is_from": "the Materials Project"}, {"formula": "TiPd2Zn", "space_group": "I4/mmm", "share_of_atoms": 0.4, "formation_energy_eV_per_atom": -0.634, "structure_is_from": "Alexandria"}], "energy_above_that_mixture_meV_per_atom": 17}, "notes_on_the_results": {"notes": ["The magnetic order is undecided, since the lowest states are too close to rank with confidence."]}, "run_times": {"relaxation_and_ground_state": ["The learned potential PET-MAD, first guess at the structure, which DFT may not use (10 atoms): 12 s on 4 vCPUs (AMD EPYC).", "r²SCAN single point, 6 runs (10 atoms): from 12 s (64 k-points, spin-polarised) to 35 s (576 k-points, spin-polarised) on 4 vCPUs (Intel Xeon), summing to 2.3 min.", "r²SCAN single point, 8 runs (spin-polarised): from 12 s (20 atoms, 196 k-points, light settings) to 1.7 min (40 atoms, 128 k-points, light settings) on 16 vCPUs, summing to 7.3 min.", "r²SCAN relaxation, 2 runs (spin-polarised): 17 s (10 atoms, 324 k-points, 6 steps) and 95 s (40 atoms, 80 k-points, 5 steps) on 16 vCPUs (AMD EPYC).", "r²SCAN single point, 2 runs (20 atoms, spin-polarised, light settings): 27 s (200 k-points) and 29 s (196 k-points) on 16 vCPUs (AMD EPYC).", "r²SCAN single point with band energies (20 atoms, 288 k-points, bands at 128 k-points, spin-polarised): 63 s on 16 vCPUs (Intel Xeon).", "Together these used 3.1 vCPU-hours."]}}